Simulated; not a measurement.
{"reaction": "LuEt3 → LuEt2 + Et", "what": "Loss of Et from triethyllutetium as a radical, in the gas", "ligands": {"Et": "ethyl"}, "about": "Each species is calculated as one uncharged molecule in vacuum, in its lowest form found, whatever its form in a real solid, liquid or vapour. Molecules are chosen to fill series, and some have never been made.", "series": ["Loss of Et from MEt3 as a radical, in the gas", "Loss of X from LuX3 as a radical, in the gas"], "method": {"program": "The DFT code, in Gaussian basis sets, with all electrons and scalar relativity (X2C).", "structures": "Shapes, conformers and spins were searched with the learned potential OrbMol-v2. The lowest few of each spin were then relaxed in PBE0-D3(BJ), which also gave the harmonic vibrations. That used x2c-TZVPPall on C and H, and the energies' basis on other atoms.", "energies": "Single points on those structures, each with a search for lower electronic states, in x2c-TZVPPall (quadruple zeta from K on) with added diffuse functions, and with no counterpoise correction. Open shells are unrestricted, and so is a singlet where that lowers it. Each species has the spin that is lowest in ωB97M-V, which is the main method. ωB97M(2) is a double hybrid. Its second-order term can fail badly for a partly filled d shell, above all in the first row.", "CCSD(T)": "On restricted Hartree–Fock orbitals, in x2c-TZVPPall, plus MP2's change on going to x2c-QZVPPall with added diffuse functions. Hf to Hg instead have cc-pwCVTZ-PP and cc-pwCVQZ-PP, with core potentials. The valence is correlated, with any shells just under it, and the rest is frozen. It isn't extrapolated to a complete basis.", "thermal_terms": "An ideal gas at 1 bar, of rigid rotors with PBE0-D3(BJ)'s unscaled harmonic vibrations. The entropy of modes under about 100 cm⁻¹ is damped by Grimme's formula. Only one conformer counts, so entropies and free energies of floppy molecules are rough. All the methods share these terms, and the spin–orbit shift.", "charges_and_bond_orders": "Intrinsic charges and spin populations come from the DFT code's own form of intrinsic atomic orbitals, and bond orders are Wiberg–Mayer indices in similar orbitals.", "spin_orbit_coupling": "Its shift is that of self-consistent two-component PBE0, in a triple-zeta basis with spin–orbit core potentials on heavy atoms. A light degenerate radical has its first-order lowering instead, and a free F, Cl or Br atom has its hydride's shift plus that lowering (an atom's from the DFT code's built-in PBE atom)."}, "check_against_measurements": "This reaction counts as unchecked, as the check had too few cases like it. On 30 measured transition metals' bond enthalpies (nearly all to F, Cl or methyl, and none of them to Zr or Hf), ωB97M-V is off by a mean of 18 kJ/mol (4.8%), and passes the marks that were set beforehand.", "check_of_the_search": "Of 139 random reactions that were searched again, with 2.5 times the effort and other random starts, 0 of 263 species and 2 of 32 saddles came out over 4 kJ/mol lower. The largest fall in a barrier was 41 kJ/mol (13%). The reaction enthalpies moved by a mean of 0.1 kJ/mol (0.04%). That leaves out 1 whose repeat hadn't ended.", "products_less_reactants": {"enthalpy_at_298_K_kJ_per_mol": {"ωB97M-V": 275.0, "PBE0-D3(BJ)": 253.8, "r²SCAN-D4": 256.8, "ωB97M(2)": 269.2, "CCSD(T)": 273.4}, "agreement": "The 5 values agree on its sign. They span 21 kJ/mol, or 8% of ωB97M-V's.", "its_parts_kJ_per_mol": {"ωB97M-V electronic energy": 279.6, "spin–orbit shift": -0.5, "PBE0-D3(BJ) zero-point energy": -7.5, "heating to 298 K": 3.4}, "PBE0-D3(BJ)_entropy_at_298_K_J_per_mol_K": 209, "ωB97M-V_Gibbs_energy_at_1_bar_kJ_per_mol": {"298 K": 213, "500 K": 170, "700 K": 129}, "D3(BJ)_dispersion's_part_of_PBE0's_value_kJ_per_mol": 12.1}, "the_broken_bond_in_PBE0-D3(BJ)": {"ligand": "Et", "distances_Å": {"Lu–C": 2.279}, "bond_order": 0.75, "relaxed_force_constant_N_per_m": 164, "ligand's_intrinsic_charge_e": -0.39, "ligand's_Bader_charge_e": -0.64, "electronic_energy_to_part_the_unrelaxed_fragments_kJ_per_mol": 303, "their_relaxation_afterwards_kJ_per_mol": {"the rest": -6, "the ligand": -40}}, "ceilings_on_the_rate": {"method": "A rough ceiling, as no path was searched: the equilibrium constant, times the rate at which the two products would rejoin if every collision of hard spheres 5 Å across did so, and at most kT/h. A barrier to rejoining, a change of spin or the need to line up makes the real rate lower, perhaps by powers of ten. It's the forward rate alone, in the high-pressure limit, so a small molecule at a reactor's pressure can be far slower, and a surface far faster. The rates aren't checked against measurements, and an error of 10 kJ/mol changes one 8-fold at 300 °C. The methods share their entropies, whose error can be tenfold too, and isn't in the spread.", "200 °C": {"log10_of_the_rate_per_s": {"ωB97M-V": -9.6, "PBE0-D3(BJ)": -7.2, "r²SCAN-D4": -7.5, "ωB97M(2)": -8.9, "CCSD(T)": -9.4}, "spread_across_methods_in_powers_of_ten": 2.3, "in_ωB97M-V": {"set_by": "the products' parting", "ΔH_kJ_per_mol": 273, "log10_of_the_prefactor_of_exp(−ΔH/RT)_per_s": 20.6}}, "300 °C": {"log10_of_the_rate_per_s": {"ωB97M-V": -4.3, "PBE0-D3(BJ)": -2.4, "r²SCAN-D4": -2.6, "ωB97M(2)": -3.8, "CCSD(T)": -4.2}, "spread_across_methods_in_powers_of_ten": 1.9, "in_ωB97M-V": {"set_by": "the products' parting", "ΔH_kJ_per_mol": 272, "log10_of_the_prefactor_of_exp(−ΔH/RT)_per_s": 20.5}}, "400 °C": {"log10_of_the_rate_per_s": {"ωB97M-V": -0.6, "PBE0-D3(BJ)": 1.0, "r²SCAN-D4": 0.8, "ωB97M(2)": -0.2, "CCSD(T)": -0.5}, "spread_across_methods_in_powers_of_ten": 1.6, "in_ωB97M-V": {"set_by": "the products' parting", "ΔH_kJ_per_mol": 271, "log10_of_the_prefactor_of_exp(−ΔH/RT)_per_s": 20.4}}}, "species": [{"species": "LuEt3", "name": "triethyllutetium", "formula": "C6H15Lu", "spin": "singlet", "starts_relaxed": {"by the learned potential": 36, "by DFT, until clearly higher": 2}, "in_PBE0-D3(BJ)": {"bonds_to_the_centre": [{"ligand": "Et", "count": 3, "distances_Å": {"Lu–C": 2.277}, "bond_order": 0.75, "relaxed_force_constant_N_per_m": 164, "ligand's_intrinsic_charge_e": -0.39}], "angles_degrees": {"C–Lu–C": [117, 118, 119]}, "centre's_charge_e": {"intrinsic": 1.18, "Bader": 1.93}, "dipole_moment_D": 2.59, "highest_filled_level_eV": -5.78, "orbital_gap_eV": 4.93, "zero_point_energy_kJ_per_mol": 489.2, "entropy_at_298_K_J_per_mol_K": 473, "strongest_harmonic_infrared_bands_[cm⁻¹,km/mol]": [[2628, 227], [2641, 175], [2656, 162], [3052, 100], [3132, 69]], "atoms_Å": "Lu 0.000 0.000 0.000; C -1.595 0.236 2.140; C -0.093 0.504 2.218; H -2.000 -0.403 2.929; H -2.186 1.154 2.120; H -1.933 -0.315 1.210; H 0.109 1.500 2.612; H 0.404 -0.226 2.864; C -1.494 1.443 -1.692; C 0.003 1.695 -1.522; H -1.841 1.366 -2.725; H -2.109 2.191 -1.189; H -1.867 0.464 -1.258; H 0.198 2.730 -1.241; H 0.548 1.482 -2.445; C -0.363 -2.561 -0.694; C 1.029 -1.940 -0.610; H -1.222 -1.819 -0.669; H -0.578 -3.106 -1.616; H -0.584 -3.225 0.144; H 1.511 -1.915 -1.591; H 1.670 -2.499 0.072"}}, {"species": "LuEt2", "name": "diethyllutetium", "formula": "C4H10Lu", "spin": "doublet", "⟨S²⟩_in_ωB97M-V": 0.752, "starts_relaxed": {"by the learned potential": 32, "by DFT, until clearly higher": 3}, "in_PBE0-D3(BJ)": {"bonds_to_the_centre": [{"ligand": "Et", "count": 2, "distances_Å": {"Lu–C": 2.271}, "bond_order": 0.83, "relaxed_force_constant_N_per_m": 148, "ligand's_intrinsic_charge_e": -0.44}], "angles_degrees": {"C–Lu–C": [109]}, "centre's_charge_e": {"intrinsic": 0.88, "Bader": 1.26}, "centre's_intrinsic_spin_population": 0.9, "dipole_moment_D": 1.55, "highest_filled_level_eV": -4.27, "orbital_gap_eV": 2.35, "zero_point_energy_kJ_per_mol": 325.9, "entropy_at_298_K_J_per_mol_K": 426, "strongest_harmonic_infrared_bands_[cm⁻¹,km/mol]": [[2947, 29], [3007, 34], [3016, 66], [3060, 44], [3072, 74]], "atoms_Å": "Lu 0.000 0.000 0.000; C -2.633 -0.844 -1.817; C -1.617 -1.374 -0.809; H -3.189 0.009 -1.418; H -2.146 -0.495 -2.733; H -3.375 -1.591 -2.120; H -1.092 -2.251 -1.224; H -2.138 -1.760 0.085; C 0.202 1.987 -2.455; C -0.225 2.039 -0.986; H 0.073 2.941 -2.978; H 1.257 1.715 -2.567; H -0.374 1.246 -3.021; H -1.275 2.355 -0.913; H 0.354 2.805 -0.450"}}, {"species": "Et", "name": "ethyl radical", "formula": "C2H5", "smiles": "[CH2]C", "spin": "doublet", "⟨S²⟩_in_ωB97M-V": 0.753}], "run_times": ["search over shapes, conformers and spins, with the learned potential OrbMol-v2, 3 runs (7 to 22 atoms): 14 to 233 s each on 4 vCPUs (AMD EPYC, Intel Xeon).", "PBE0-D3(BJ) relaxations and vibrations, in the DFT code, 2 runs (15 to 22 atoms): 376 to 420 s each on 8 vCPUs (AMD EPYC).", "single points in four functionals, with PBE0's charges and bond orders, in the DFT code, 2 runs (15 to 22 atoms): 142 to 186 s each on 8 vCPUs (AMD EPYC).", "PBE0-D3(BJ) relaxations and vibrations, in the DFT code (7 atoms): 20 s on 4 vCPUs (AMD EPYC).", "single points in four functionals, with PBE0's charges and bond orders, in the DFT code (7 atoms): 19 s on 4 vCPUs (AMD EPYC).", "PBE0 single points without and with spin–orbit coupling, in the DFT code (22 atoms): 28 s on 8 vCPUs (AMD EPYC).", "CCSD(T) in a triple-zeta basis, and MP2 in a quadruple-zeta one, in the DFT code, 2 runs (15 to 22 atoms): 622 to 753 s each on 32 vCPUs (AMD EPYC).", "PBE0 single points without and with spin–orbit coupling, in the DFT code, 2 runs (7 to 15 atoms): 6 to 187 s each on 4 vCPUs (AMD EPYC).", "CCSD(T) in a triple-zeta basis, and MP2 in a quadruple-zeta one, in the DFT code, in which at least one calculation stopped for want of memory (15 atoms): 177 s on 16 vCPUs (AMD EPYC).", "CCSD(T) in a triple-zeta basis, and MP2 in a quadruple-zeta one, in the DFT code (7 atoms): 9 s on 4 vCPUs (AMD EPYC).", "PBE0-D3(BJ) single points of the two unrelaxed fragments, in the DFT code (15 atoms): 15 s on 8 vCPUs (AMD EPYC)."]}